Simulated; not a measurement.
{"formula": "Sr2In2Al", "space_group": "C2/m", "property": "plasma frequency and Fermi velocity", "method": {"name": "r²SCAN", "program": "The DFT code and BoltzTraP2 26.3.1", "known_error": "In our tests on 28 metals, its plasma frequencies missed the measured ones by 13% in the median and were mostly too high, most of all in the magnets Fe and FeSn, at 1.7 and 2.6 times the measured."}, "notes": ["BoltzTraP2 interpolated the bands from 1543 irreducible k-points. The sums over the Fermi surface are at 300 K, without spin–orbit coupling. The plasma frequency is Drude's, unscreened. All electrons are taken to have one mean free path λ, which isn't calculated. Correlations that make electrons heavier are left out."], "structure": {"cell": {"a": 11.994, "b": 4.831, "c": 12.054, "beta": 117.94}, "sites": [["Sr", "4i", 0.0074, 0, 0.334], ["Sr", "4i", 0.1893, 0, 0.11], ["In", "4i", 0.3505, 0, 0.4453], ["In", "4i", 0.4833, 0, 0.1176], ["Al", "4i", 0.2846, 0, 0.6546]], "relaxed_in": "r²SCAN", "starting_structure": "a calculated one from the Alexandria database"}, "values": {"plasma_frequency_eV": 2.63, "rms_fermi_velocity_1e5_m_per_s": 4.39, "resistivity_times_mean_free_path_1e-16_ohm_m2": 33.2, "lowest_plasma_frequency_eV": 1.63, "highest_plasma_frequency_eV": 3.52, "resistivity_times_mean_free_path_along_best_axis_1e-16_ohm_m2": 18.4, "resistivity_times_mean_free_path_along_worst_axis_1e-16_ohm_m2": 86.0}, "ground_state": {"method": "r²SCAN", "program": "dft", "energy_above_hull_meV_per_atom": 9, "magnetic_order": "none"}, "notes_on_the_results": {"notes": ["The plasma frequency is 3.52 eV along b, 2.38 at 19° from the normal to the ab plane and 1.63 at 19° from a, with a root mean square of 2.63. On their own k-mesh, these sums have 0.42 states per eV and atom at the Fermi level.", "The resistivity times λ is 18.4 × 10⁻¹⁶ Ω m² along b, 41.2 at 17° from the normal to the ab plane and 86.0 at 17° from a, with a harmonic mean of 33.2."]}, "run_times": {"this_property": ["r²SCAN single point with band energies, 7 runs (10 atoms, 192 k-points): from 8 s (bands at 82 k-points) to 41 s (bands at 1,543 k-points) on 16 vCPUs (AMD EPYC), summing to 2.4 min.", "BoltzTraP2, band interpolation and Boltzmann transport, 4 runs (10 atoms, 5 bands): from 3 s (82 irreducible k-points) to 10 s (1,543 irreducible k-points) on 4 vCPUs (AMD EPYC), summing to 20 s.", "Together these used 39 vCPU-minutes."]}}